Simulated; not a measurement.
{"material": "amorphous SiO₂/largely crystalline HfO₂ with an oxide layer of 75% U and 25% Yb", "family": "dipole layers between amorphous silica and largely crystalline hafnia", "design": {"dopant": "U", "codopant": "Yb", "share": 25}, "added_cations_1e14_per_cm2": {"U": 5.44, "Yb": 1.81}, "method": "Learned potentials made this structure. NEP89 quenched the two films, and PET-MAD relaxed them, and then, with every mass set to 25 u, melted the middle of the stack at 5000 K, held it at 3200 K for 4.5 ps, cooled it to 1400 K in 9 ps and then to 100 K, and relaxed it. r²SCAN in VASP at 420 eV (PAW, Γ point, dipole correction) then relaxed it for up to 12 steps, towards 0.12 eV/Å. Atoms tagged 0 stayed where the potentials put them, and those tagged 2 moved as one body. A threshold shift is the vacuum step of a blank, which is the same stack with a layer of HfO₂, less this stack's. The learned potential is poor for open 4f shells, so it melted Lu in place of Yb, and only the DFT relaxation tells the two apart. There Yb is trivalent, with its 4f electrons held in the core, so their levels are left out of the gap. Our DFT code has no PAW file of Eu, Gd or Yb with 4f in the core, so VASP calculated these cells. The undoped ones are our DFT code's.", "check_against_measurements": "This method missed its check: for six elements, differences between mean shifts were 0.32 V off, where 0.25 was allowed and predicting no change gives 0.44. That supports a large change's direction, and not its size. The other quantities are unchecked. No measured shift was compared for U. No measured shift was compared for Yb.", "limits": "There is no silicon channel, gate metal or fixed charge, and the layer was put at the interface by hand. The potentials have no explicit long-range electrostatics. PET-MAD's energies favour large dipoles more than r²SCAN's do, so it probably exaggerates differences between layers. The slab's free faces can set its gap. The melt's height is fixed by an assumed volume for each oxide, which the added thickness mostly repeats.", "note": "This is one small glass. Its step scatters from glass to glass by 0.6 to 1.2 V, depending on the layer, so only the mean of many is a prediction. A state's shares are of its weight inside VASP's PAW spheres, and another division would give other shares.", "zero_of_the_shifts": "The blank only adds HfO₂ to HfO₂, which should shift nothing, yet its vacuum step lies 0.26 ± 0.05 V from that of the stack with no layer, for an unknown cause. So the zero of these shifts is unsure by about that much, and those from the blank were mostly more negative than the measured ones. This layer's mean shift is negative from the blank and positive from the stack with no layer, so the calculation doesn't show which way it moves a threshold.", "threshold_shift_of_all_cells_V": {"mean": -0.079, "standard_error": 0.065, "cells": 127, "mean_from_the_stack_with_no_layer": 0.186}, "r2SCAN": {"vacuum_step_hafnia_less_silica_eV": -0.97, "slab_gap_eV": 1.013, "highest_filled_state_shares": {"Si": 0.0, "O": 0.94, "Hf": 0.06, "Yb": 0.0, "U": 0.0}, "lowest_empty_state_shares": {"Si": 0.0, "O": 0.01, "Hf": 0.0, "Yb": 0.0, "U": 0.99}, "threshold_shift_V": -0.574, "largest_force_left_eV_per_angstrom": 0.105, "dopants": {"U": {"effective_coordination_number": 4.22, "oxygen_bond_angstrom": 2.008, "share_of_its_oxygens_on_Si": 0.18, "share_of_its_oxygens_on_Hf": 0.54}, "Yb": {"effective_coordination_number": 5.59, "oxygen_bond_angstrom": 2.195, "share_of_its_oxygens_on_Si": 0.6, "share_of_its_oxygens_on_Hf": 0.1}}, "Si_O_Si_bridges": 43, "oxygens_on_one_Si": 10, "O_O_bonds": 0}, "structure_from_the_learned_potentials": {"cell_angstrom": [10.5, 10.5, 30.0], "elements": "Si O Si Si Si O O O O Si O O Si O O O O O Si O O Si O O Si Si O Si O Si O O O O Si O O Si O Si O O O Si Si O Si Si Si O Si O O O Si O O O O O O O O Si O O O O O Si O O Hf O Hf O O O O O O Hf O O O Hf Hf O Hf O O Hf Hf Hf O O Hf O Hf O O Hf Hf Hf O Hf O O O Hf O O Hf Hf Hf O O O O O O Hf O O Hf O O O O O O O O O O Hf O O Hf Hf O O O O O O Yb O O O U Yb O O U O U O U O O O O O U O O O O O U O O", "tags": "00001001110001000001110011011001110110111000011011000011100110111100100022121212221221212222211121112112212222112212212112211122222111111211111111111111111111111111111111111", "positions_angstrom": [[8.664, 9.329, 6.179], [10.185, 8.838, 6.118], [7.684, 6.596, 6.032], [7.259, 2.282, 8.458], [8.804, 8.432, 11.138], [2.057, 10.131, 6.1], [5.978, 1.662, 7.664], [2.723, 4.686, 11.358], [6.109, 9.41, 12.648], [2.78, 2.354, 9.067], [9.453, 3.037, 5.185], [3.985, 9.291, 7.575], [4.941, 5.082, 6.205], [10.318, 0.176, 9.395], [10.035, 4.465, 7.434], [1.264, 8.725, 8.164], [8.048, 9.364, 7.699], [1.68, 3.224, 8.231], [7.469, 8.053, 8.498], [4.385, 3.003, 12.26], [3.468, 7.491, 9.581], [2.654, 7.95, 10.932], [6.226, 5.941, 5.689], [8.746, 0.332, 5.569], [5.267, 4.332, 9.109], [4.236, 4.615, 11.824], [8.416, 2.32, 7.343], [9.177, 0.816, 10.427], [4.17, 3.16, 9.168], [5.539, 1.998, 6.118], [4.389, 0.881, 5.848], [1.584, 6.887, 11.448], [10.122, 8.189, 10.201], [7.836, 1.344, 9.638], [3.386, 0.126, 6.889], [2.451, 1.975, 10.634], [0.554, 5.036, 9.849], [2.026, 5.938, 6.053], [8.719, 10.046, 11.378], [4.842, 9.566, 11.701], [6.771, 3.725, 9.001], [6.88, 1.986, 5.196], [7.811, 8.13, 5.431], [4.512, 8.522, 8.876], [0.859, 4.606, 8.348], [9.848, 1.985, 11.243], [3.235, 1.771, 12.056], [1.22, 8.806, 6.542], [1.216, 5.303, 11.307], [4.802, 5.341, 13.164], [9.922, 4.499, 5.805], [8.8, 5.603, 5.41], [1.813, 5.718, 7.654], [5.887, 7.891, 8.358], [9.148, 2.607, 16.043], [0.305, 4.629, 12.391], [8.693, 7.543, 12.473], [4.932, 5.23, 7.809], [3.539, 5.602, 5.587], [1.89, 9.344, 10.58], [2.328, 1.627, 13.426], [0.9, 5.006, 5.289], [4.972, 9.534, 10.085], [0.622, 9.279, 9.544], [7.649, 8.002, 10.086], [9.099, 1.406, 17.114], [4.967, 3.49, 5.894], [1.839, 7.519, 5.8], [3.816, 8.279, 12.063], [8.409, 1.913, 5.772], [7.998, 6.759, 7.646], [3.024, 1.074, 8.133], [6.221, 5.279, 23.289], [7.333, 3.529, 22.998], [8.316, 6.42, 14.082], [10.054, 0.026, 22.801], [2.493, 6.719, 14.028], [7.664, 1.78, 24.812], [1.552, 2.254, 17.251], [4.855, 1.776, 24.764], [10.053, 3.522, 22.797], [3.557, 0.026, 24.388], [10.392, 10.24, 18.745], [2.085, 0.025, 22.996], [7.335, 0.031, 22.999], [2.986, 6.928, 18.044], [0.97, 1.776, 23.278], [7.323, 3.659, 17.977], [0.971, 8.776, 23.28], [2.413, 8.777, 24.81], [2.412, 1.779, 24.804], [8.809, 3.526, 24.386], [0.971, 5.275, 23.279], [0.652, 8.975, 17.394], [4.189, 6.829, 19.574], [4.024, 8.996, 14.873], [6.222, 8.78, 23.287], [6.399, 1.034, 18.322], [0.111, 6.966, 20.533], [4.915, 7.757, 16.978], [4.805, 0.029, 22.805], [6.036, 6.998, 20.05], [8.257, 10.383, 18.025], [8.808, 0.028, 24.388], [7.666, 5.277, 24.815], [6.03, 10.452, 20.293], [10.107, 1.777, 24.757], [4.856, 5.278, 24.763], [2.084, 7.026, 22.997], [6.219, 1.779, 23.288], [5.232, 3.809, 15.744], [8.263, 6.28, 16.23], [3.558, 7.025, 24.389], [3.555, 3.526, 24.388], [10.135, 0.128, 20.694], [10.052, 7.025, 22.797], [4.855, 8.776, 24.76], [0.481, 8.874, 21.17], [2.412, 5.276, 24.809], [6.45, 7.27, 14.769], [9.046, 6.392, 19.576], [8.811, 7.027, 24.388], [7.665, 8.783, 24.814], [2.986, 3.358, 20.477], [5.014, 3.531, 20.651], [9.686, 4.058, 16.557], [4.804, 7.027, 22.804], [10.107, 5.274, 24.754], [4.804, 3.526, 22.805], [2.084, 3.528, 22.992], [10.107, 8.772, 24.756], [8.21, 0.163, 20.088], [0.704, 1.775, 20.943], [6.082, 5.2, 21.022], [9.982, 3.843, 19.138], [4.637, 9.812, 17.45], [6.255, 8.675, 21.186], [7.333, 7.03, 23.004], [6.991, 7.783, 16.849], [8.56, 5.177, 17.969], [0.985, 5.296, 21.1], [7.849, 4.661, 13.421], [1.169, 7.574, 18.938], [4.353, 10.225, 19.362], [6.818, 6.338, 18.326], [5.972, 1.856, 21.088], [6.174, 3.373, 13.8], [4.102, 0.445, 12.02], [3.262, 5.947, 16.255], [7.587, 2.538, 15.471], [1.258, 3.593, 19.662], [9.462, 3.106, 12.887], [4.097, 1.132, 16.642], [10.178, 2.246, 14.801], [5.788, 2.582, 17.113], [7.552, 1.926, 12.922], [4.301, 7.201, 14.502], [8.993, 8.716, 17.185], [1.302, 5.466, 15.54], [5.191, 5.043, 10.575], [6.644, 9.864, 16.283], [8.617, 9.828, 14.282], [4.785, 3.384, 18.689], [0.861, 7.13, 16.446], [7.09, 0.257, 14.152], [1.148, 10.34, 15.9], [10.204, 5.89, 14.484], [2.092, 3.762, 14.998], [1.912, 5.057, 18.375], [5.525, 1.256, 14.358], [1.894, 1.641, 15.513], [2.739, 8.94, 17.525], [6.592, 8.961, 18.666]]}, "structure_after_r2SCAN": {"cell_angstrom": [10.5, 10.5, 30.0], "elements": "Si O Si Si Si O O O O Si O O Si O O O O O Si O O Si O O Si Si O Si O Si O O O O Si O O Si O Si O O O Si Si O Si Si Si O Si O O O Si O O O O O O O O Si O O O O O Si O O Hf O Hf O O O O O O Hf O O O Hf Hf O Hf O O Hf Hf Hf O O Hf O Hf O O Hf Hf Hf O Hf O O O Hf O O Hf Hf Hf O O O O O O Hf O O Hf O O O O O O O O O O Hf O O Hf Hf O O O O O O Yb O O O U Yb O O U O U O U O O O O O U O O O O O U O O", "tags": "00001001110001000001110011011001110110111000011011000011100110111100100022121212221221212222211121112112212222112212212112211122222111111211111111111111111111111111111111111", "positions_angstrom": [[8.664, 9.329, 6.179], [10.185, 8.838, 6.118], [7.684, 6.596, 6.032], [7.259, 2.282, 8.458], [8.813, 8.548, 11.098], [2.057, 10.131, 6.1], [5.978, 1.662, 7.664], [2.748, 4.854, 11.193], [6.085, 9.524, 12.624], [2.797, 2.372, 9.048], [9.453, 3.037, 5.185], [3.985, 9.291, 7.575], [4.941, 5.082, 6.205], [10.334, 0.262, 9.34], [10.035, 4.465, 7.434], [1.264, 8.725, 8.164], [8.048, 9.364, 7.699], [1.68, 3.224, 8.231], [7.469, 8.053, 8.498], [4.354, 3.159, 12.21], [3.459, 7.518, 9.601], [2.627, 8.048, 10.912], [6.226, 5.941, 5.689], [8.746, 0.332, 5.569], [5.293, 4.336, 9.09], [4.225, 4.758, 11.731], [8.416, 2.32, 7.343], [9.207, 0.905, 10.38], [4.198, 3.163, 9.168], [5.539, 1.998, 6.118], [4.389, 0.881, 5.848], [1.534, 7.004, 11.412], [10.12, 8.284, 10.166], [7.821, 1.36, 9.642], [3.386, 0.126, 6.889], [2.436, 2.054, 10.618], [0.511, 5.071, 9.841], [2.026, 5.938, 6.053], [8.751, 10.155, 11.35], [4.823, 9.678, 11.664], [6.797, 3.737, 8.988], [6.88, 1.986, 5.196], [7.811, 8.13, 5.431], [4.512, 8.522, 8.876], [0.859, 4.606, 8.348], [9.865, 2.109, 11.163], [3.238, 1.894, 12.026], [1.22, 8.806, 6.542], [1.223, 5.415, 11.257], [4.78, 5.535, 13.054], [9.922, 4.499, 5.805], [8.8, 5.603, 5.41], [1.813, 5.718, 7.654], [5.887, 7.891, 8.358], [9.123, 2.926, 15.938], [0.424, 4.739, 12.433], [8.717, 7.706, 12.455], [4.932, 5.23, 7.809], [3.539, 5.602, 5.587], [1.895, 9.45, 10.544], [2.31, 1.806, 13.372], [0.9, 5.006, 5.289], [4.96, 9.577, 10.059], [0.628, 9.362, 9.506], [7.651, 8.047, 10.088], [9.008, 1.729, 17.003], [4.967, 3.49, 5.894], [1.839, 7.519, 5.8], [3.786, 8.397, 12.049], [8.409, 1.913, 5.772], [7.998, 6.759, 7.646], [3.024, 1.074, 8.133], [6.162, 5.667, 23.034], [7.273, 3.917, 22.744], [8.29, 6.622, 14.016], [9.995, 0.414, 22.546], [2.452, 6.859, 13.906], [7.604, 2.168, 24.558], [1.435, 2.583, 17.198], [4.795, 2.164, 24.51], [9.994, 3.91, 22.542], [3.497, 0.414, 24.133], [10.294, 10.534, 18.553], [2.025, 0.413, 22.741], [7.275, 0.419, 22.744], [2.914, 7.281, 17.852], [0.91, 2.164, 23.023], [7.244, 3.997, 17.804], [0.912, 9.164, 23.026], [2.353, 9.165, 24.556], [2.352, 2.167, 24.549], [8.75, 3.914, 24.131], [0.912, 5.663, 23.024], [0.565, 9.261, 17.24], [4.114, 7.166, 19.366], [3.896, 9.187, 14.688], [6.162, 9.168, 23.032], [6.333, 1.336, 18.093], [0.04, 7.353, 20.365], [4.855, 8.064, 16.783], [4.746, 0.417, 22.55], [5.946, 7.376, 19.875], [8.202, 10.675, 17.869], [8.749, 0.416, 24.133], [7.606, 5.665, 24.56], [5.959, 10.841, 20.108], [10.047, 2.165, 24.502], [4.796, 5.666, 24.508], [2.024, 7.414, 22.742], [6.159, 2.167, 23.033], [5.253, 4.159, 15.58], [8.259, 6.594, 16.129], [3.498, 7.413, 24.134], [3.495, 3.914, 24.133], [10.06, 0.501, 20.48], [9.992, 7.413, 22.542], [4.796, 9.164, 24.506], [0.423, 9.268, 20.936], [2.353, 5.664, 24.554], [6.406, 7.456, 14.659], [9.009, 6.78, 19.379], [8.752, 7.415, 24.134], [7.606, 9.171, 24.559], [2.922, 3.773, 20.22], [4.936, 3.915, 20.432], [9.638, 4.391, 16.438], [4.744, 7.415, 22.549], [10.048, 5.662, 24.499], [4.744, 3.914, 22.55], [2.025, 3.916, 22.737], [10.048, 9.16, 24.502], [8.132, 0.513, 19.899], [0.651, 2.153, 20.68], [6.013, 5.568, 20.791], [9.854, 4.192, 19.023], [4.555, 10.116, 17.266], [6.184, 9.061, 20.957], [7.274, 7.418, 22.749], [6.942, 8.075, 16.699], [8.498, 5.508, 17.852], [0.944, 5.665, 20.83], [7.889, 4.876, 13.314], [1.117, 7.918, 18.764], [4.307, 10.574, 19.153], [6.764, 6.673, 18.179], [5.895, 2.251, 20.846], [6.186, 3.617, 13.644], [4.127, 0.581, 11.983], [3.25, 6.212, 16.104], [7.577, 2.874, 15.32], [1.171, 3.945, 19.44], [9.467, 3.284, 12.77], [3.939, 1.417, 16.445], [10.19, 2.542, 14.732], [5.766, 2.89, 16.913], [7.546, 2.131, 12.812], [4.28, 7.393, 14.37], [8.932, 9.028, 16.992], [1.288, 5.715, 15.434], [5.252, 5.1, 10.527], [6.554, 10.138, 16.084], [8.585, 10.036, 14.201], [4.738, 3.699, 18.447], [0.921, 7.433, 16.299], [7.045, 0.479, 14.033], [1.065, 10.675, 15.809], [10.22, 6.193, 14.397], [2.169, 3.968, 14.964], [1.761, 5.399, 18.077], [5.52, 1.583, 14.308], [1.889, 1.933, 15.458], [2.682, 9.262, 17.354], [6.54, 9.293, 18.459]]}, "run_times": ["melt and quench of 2 cells with the learned potential PET-MAD, 64 runs (173 atoms): 2,969 to 5,810 s each on 4 vCPUs (AMD EPYC, Intel Xeon).", "r²SCAN relaxation in VASP, 127 runs (173 atoms): 1,730 to 6,597 s each on 16 vCPUs (AMD EPYC, Intel Xeon).", "HSE06 single point in VASP, 4 runs (173 atoms): 1,782 to 3,195 s each on 16 vCPUs (AMD EPYC, Intel Xeon).", "r²SCAN relaxation in VASP, with no result as it passed its time limit: 24,004 s on 16 vCPUs (Intel Xeon)."]}